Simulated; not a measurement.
{"material": "amorphous SiO₂/largely crystalline HfO₂ with an oxide layer of 75% Tc and 25% Ge", "family": "dipole layers between amorphous silica and largely crystalline hafnia", "design": {"dopant": "Ge", "codopant": "Tc", "share": 75}, "added_cations_1e14_per_cm2": {"Ge": 1.81, "Tc": 5.44}, "method": "Learned potentials made this structure. NEP89 quenched the two films, and PET-MAD relaxed them, and then, with every mass set to 25 u, melted the middle of the stack at 5000 K, held it at 3200 K for 4.5 ps, cooled it to 1400 K in 9 ps and then to 100 K, and relaxed it. r²SCAN at 500 eV (PAW, Γ point, dipole correction) then relaxed it for up to 12 steps, towards 0.12 eV/Å. Atoms tagged 0 stayed where the potentials put them, and those tagged 2 moved as one body. The undoped stacks' and crystalline oxides' values were calculated beforehand in the DFT code, with the same PAW files. A threshold shift is the vacuum step of a blank, which is the same stack with a layer of HfO₂, less this stack's. In trials with Tc alone, no chain of bonds joined the silica to the hafnia in 8 of 11 cells. The shift of such a cell is that of two separate faces with the oxide between them, and not of a bonded gate stack.", "check_against_measurements": "This method missed its check: for six elements, differences between mean shifts were 0.32 V off, where 0.25 was allowed and predicting no change gives 0.44. That supports a large change's direction, and not its size. The other quantities are unchecked. No measured shift was compared for Ge. No measured shift was compared for Tc.", "limits": "There is no silicon channel, gate metal or fixed charge, and the layer was put at the interface by hand. The potentials have no explicit long-range electrostatics. PET-MAD's energies favour large dipoles more than r²SCAN's do, so it probably exaggerates differences between layers. The slab's free faces can set its gap. The melt's height is fixed by an assumed volume for each oxide, which the added thickness mostly repeats.", "note": "This is one small glass. Its step scatters from glass to glass by 0.6 to 1.2 V, depending on the layer, so only the mean of many is a prediction. A state's shares are as the DFT code divides it among the atoms, and another division would give other shares.", "zero_of_the_shifts": "The blank only adds HfO₂ to HfO₂, which should shift nothing, yet its vacuum step lies 0.26 ± 0.05 V from that of the stack with no layer, for an unknown cause. So the zero of these shifts is unsure by about that much, and those from the blank were mostly more negative than the measured ones.", "r2SCAN": {"vacuum_step_hafnia_less_silica_eV": -0.278, "slab_gap_eV": 1.689, "highest_filled_state_shares": {"Si": 0.0, "O": 0.94, "Hf": 0.05, "Tc": 0.0, "Ge": 0.01}, "lowest_empty_state_shares": {"Si": 0.01, "O": 0.5, "Hf": 0.0, "Tc": 0.49, "Ge": 0.0}, "threshold_shift_V": -1.697, "largest_force_left_eV_per_angstrom": 0.279, "dopants": {"Ge": {"effective_coordination_number": 3.89, "oxygen_bond_angstrom": 1.764, "share_of_its_oxygens_on_Si": 0.0, "share_of_its_oxygens_on_Hf": 1.0}, "Tc": {"effective_coordination_number": 3.82, "oxygen_bond_angstrom": 1.71, "share_of_its_oxygens_on_Si": 0.17, "share_of_its_oxygens_on_Hf": 0.21}}, "Si_O_Si_bridges": 46, "oxygens_on_one_Si": 4, "O_O_bonds": 0}, "structure_from_the_learned_potentials": {"cell_angstrom": [10.5, 10.5, 32.0], "elements": "Si Si O O O Si O Si Si O O Si O O Si O O O O O O Si O O Si Si Si Si O O O Si O O O O Si O Si O O O O O Si O O O Si O O Si O Si O O Si O O O Si O Si O O O O O Si O Si O O O O Hf O Hf O Hf O O Hf O Hf Hf O O Hf O O O Hf O Hf O Hf O O O Hf O Hf O Hf Hf O Hf O O O O O O O O O O O O Hf O O O O Hf Hf O O Hf O O O Hf Hf Hf O Hf O O Hf O O O O Tc O O O O O O Tc Tc O O O Ge O O O O O O Tc O O O O O O O Tc O O Tc Ge", "tags": "011011000100011110110110101111011001110111111100100100111010000011000100212111112222122221121212211111221112212111212121221212121222212221112211111111111111111111111111111111111", "positions_angstrom": [[5.265, 9.789, 6.459], [7.618, 5.714, 9.532], [0.938, 6.359, 13.607], [4.364, 3.748, 6.864], [8.657, 5.099, 10.638], [1.392, 4.931, 12.986], [2.082, 4.79, 7.515], [4.171, 7.804, 8.472], [0.012, 1.104, 7.186], [3.484, 9.837, 12.176], [4.382, 6.175, 8.192], [0.307, 8.926, 6.194], [2.952, 1.602, 7.669], [10.26, 0.892, 13.377], [8.968, 8.94, 11.393], [7.773, 1.611, 12.88], [5.394, 3.109, 13.034], [5.263, 8.869, 7.837], [9.714, 2.653, 11.256], [9.152, 0.041, 11.237], [6.665, 4.502, 8.985], [3.623, 8.333, 11.58], [1.762, 2.921, 9.423], [0.81, 10.486, 6.298], [0.456, 10.449, 14.51], [8.231, 9.89, 6.431], [0.965, 7.856, 12.977], [6.485, 7.34, 11.896], [2.991, 4.627, 12.841], [1.681, 0.826, 15.135], [0.596, 0.721, 8.684], [6.382, 2.089, 12.195], [0.833, 3.855, 14.103], [3.448, 6.298, 5.823], [4.139, 8.991, 5.533], [7.452, 8.654, 11.899], [3.765, 0.761, 11.502], [6.897, 2.861, 10.877], [2.056, 1.378, 9.002], [2.163, 7.708, 11.887], [9.3, 8.238, 9.996], [1.186, 9.102, 13.995], [6.64, 6.67, 10.43], [6.125, 8.191, 15.187], [9.985, 4.169, 10.6], [3.153, 2.111, 12.176], [1.498, 8.148, 5.403], [10.365, 4.466, 8.991], [9.245, 1.366, 12.167], [6.758, 9.815, 5.773], [2.825, 8.132, 7.614], [5.811, 3.47, 9.857], [8.307, 6.558, 8.284], [2.994, 7.885, 6.006], [3.905, 8.186, 9.999], [2.995, 0.625, 10.07], [4.002, 3.517, 12.233], [8.932, 0.849, 6.823], [10.006, 8.219, 12.39], [9.318, 9.075, 5.505], [3.603, 5.219, 7.084], [0.397, 2.699, 7.076], [4.455, 2.186, 7.471], [5.073, 0.924, 6.634], [4.534, 3.995, 10.751], [0.659, 4.756, 11.558], [5.297, 2.321, 8.87], [10.45, 8.149, 7.613], [1.056, 3.74, 8.184], [4.943, 7.668, 12.232], [9.045, 8.014, 8.442], [8.076, 9.159, 7.864], [2.138, 5.719, 26.537], [4.13, 2.219, 15.637], [9.133, 5.719, 26.533], [9.063, 8.477, 20.968], [9.958, 10.015, 15.732], [4.044, 6.842, 22.71], [2.074, 9.997, 22.934], [7.398, 0.53, 22.207], [9.126, 2.91, 26.593], [2.132, 0.469, 26.543], [0.384, 1.761, 26.171], [0.388, 0.507, 24.587], [8.856, 3.352, 21.207], [9.14, 9.598, 25.073], [9.138, 0.47, 26.545], [0.383, 3.233, 24.785], [3.885, 7.009, 26.169], [1.807, 3.189, 16.64], [5.728, 4.566, 22.909], [5.635, 8.159, 26.596], [7.291, 6.123, 22.561], [5.631, 0.468, 26.529], [2.012, 8.477, 20.892], [7.393, 0.502, 24.587], [2.136, 4.346, 25.066], [9.177, 1.706, 22.288], [2.075, 4.451, 22.888], [5.506, 0.242, 20.769], [5.362, 3.782, 21.085], [3.861, 8.645, 21.782], [9.13, 4.344, 25.067], [7.371, 5.755, 24.587], [0.262, 5.908, 22.391], [3.955, 0.162, 22.375], [0.168, 4.499, 20.996], [5.628, 4.349, 25.07], [2.138, 2.911, 26.594], [9.36, 8.896, 18.496], [2.135, 8.161, 26.595], [5.16, 9.998, 18.184], [4.041, 2.272, 22.082], [5.73, 10.13, 23.055], [7.39, 8.479, 24.784], [6.882, 2.376, 21.397], [5.63, 5.717, 26.548], [9.089, 7.137, 22.559], [3.873, 0.5, 24.582], [1.318, 1.954, 21.659], [5.636, 9.59, 25.066], [5.628, 2.909, 26.594], [4.368, 5.842, 21.091], [3.886, 8.476, 24.776], [1.908, 7.132, 22.423], [3.88, 1.76, 26.163], [10.303, 5.211, 19.072], [3.882, 3.223, 24.768], [5.874, 7.351, 23.072], [7.384, 7.008, 26.171], [0.388, 8.479, 24.774], [0.39, 5.756, 24.582], [7.378, 3.229, 24.775], [0.277, 0.46, 22.453], [0.388, 7.013, 26.165], [2.137, 9.597, 25.068], [3.889, 5.752, 24.585], [3.47, 5.703, 19.148], [7.348, 4.797, 20.89], [0.08, 7.002, 20.445], [7.381, 1.763, 26.165], [9.14, 8.159, 26.597], [5.62, 5.051, 19.09], [9.029, 4.586, 22.934], [9.252, 3.496, 19.293], [7.098, 6.848, 14.921], [1.403, 7.182, 16.439], [1.681, 5.107, 18.59], [4.991, 2.158, 19.094], [8.681, 7.282, 15.294], [4.013, 6.36, 17.261], [2.785, 7.528, 19.416], [2.671, 1.785, 16.323], [9.955, 3.902, 15.341], [6.96, 6.362, 13.115], [0.32, 9.644, 20.901], [3.034, 0.036, 20.27], [7.116, 5.912, 19.442], [5.392, 0.918, 11.607], [8.496, 6.061, 18.454], [3.431, 7.044, 14.594], [9.604, 2.34, 15.842], [6.579, 5.627, 15.947], [7.305, 7.276, 20.591], [9.417, 10.289, 17.496], [0.014, 0.838, 18.203], [3.364, 9.089, 16.433], [8.639, 4.455, 14.457], [9.083, 9.726, 22.893], [2.947, 1.002, 17.816], [7.905, 0.492, 17.523], [7.959, 10.071, 20.628], [4.541, 0.52, 19.342], [3.306, 3.815, 20.276], [10.144, 4.892, 16.709], [3.056, 7.44, 16.199], [2.491, 3.203, 21.711]]}, "structure_after_r2SCAN": {"cell_angstrom": [10.5, 10.5, 32.0], "elements": "Si Si O O O Si O Si Si O O Si O O Si O O O O O O Si O O Si Si Si Si O O O Si O O O O Si O Si O O O O O Si O O O Si O O Si O Si O O Si O O O Si O Si O O O O O Si O Si O O O O Hf O Hf O Hf O O Hf O Hf Hf O O Hf O O O Hf O Hf O Hf O O O Hf O Hf O Hf Hf O Hf O O O O O O O O O O O O Hf O O O O Hf Hf O O Hf O O O Hf Hf Hf O Hf O O Hf O O O O Tc O O O O O O Tc Tc O O O Ge O O O O O O Tc O O O O O O O Tc O O Tc Ge", "tags": "011011000100011110110110101111011001110111111100100100111010000011000100212111112222122221121212211111221112212111212121221212121222212221112211111111111111111111111111111111111", "positions_angstrom": [[5.265, 9.789, 6.459], [7.614, 5.718, 9.531], [0.979, 6.415, 13.608], [4.364, 3.748, 6.864], [8.662, 5.127, 10.634], [1.449, 5.018, 12.923], [2.082, 4.79, 7.515], [4.171, 7.804, 8.472], [0.012, 1.104, 7.186], [3.52, 9.87, 12.18], [4.382, 6.175, 8.192], [0.307, 8.926, 6.194], [2.952, 1.602, 7.669], [10.32, 1.012, 13.376], [8.997, 8.988, 11.381], [7.807, 1.671, 12.884], [5.432, 3.196, 12.996], [5.263, 8.869, 7.837], [9.742, 2.708, 11.261], [9.198, 0.09, 11.259], [6.665, 4.502, 8.985], [3.648, 8.364, 11.584], [1.767, 2.923, 9.415], [0.81, 10.486, 6.298], [0.576, 10.603, 14.496], [8.231, 9.89, 6.431], [0.981, 7.925, 12.984], [6.522, 7.387, 11.876], [3.043, 4.721, 12.772], [1.842, 0.957, 15.034], [0.596, 0.721, 8.684], [6.411, 2.131, 12.206], [0.904, 3.894, 14.003], [3.448, 6.298, 5.823], [4.139, 8.991, 5.533], [7.467, 8.712, 11.849], [3.79, 0.8, 11.515], [6.915, 2.862, 10.858], [2.056, 1.378, 9.002], [2.175, 7.769, 11.884], [9.321, 8.282, 9.982], [1.176, 9.193, 13.976], [6.645, 6.687, 10.419], [6.291, 8.379, 15.021], [9.998, 4.21, 10.601], [3.184, 2.161, 12.183], [1.498, 8.148, 5.403], [10.365, 4.466, 8.991], [9.28, 1.424, 12.18], [6.758, 9.815, 5.773], [2.825, 8.132, 7.614], [5.822, 3.467, 9.85], [8.307, 6.558, 8.284], [2.994, 7.885, 6.006], [3.908, 8.206, 9.993], [3.001, 0.659, 10.088], [4.032, 3.57, 12.207], [8.932, 0.849, 6.823], [10.023, 8.24, 12.37], [9.318, 9.075, 5.505], [3.603, 5.219, 7.084], [0.397, 2.699, 7.076], [4.455, 2.186, 7.471], [5.073, 0.924, 6.634], [4.544, 4.016, 10.712], [0.684, 4.845, 11.513], [5.297, 2.321, 8.87], [10.45, 8.149, 7.613], [1.056, 3.74, 8.184], [4.977, 7.694, 12.212], [9.045, 8.014, 8.442], [8.076, 9.159, 7.864], [2.806, 6.346, 26.458], [4.72, 1.62, 15.233], [9.801, 6.346, 26.454], [9.716, 9.096, 20.923], [10.086, 10.295, 15.769], [4.716, 7.472, 22.631], [2.736, 10.612, 22.849], [8.076, 1.161, 22.169], [9.794, 3.537, 26.514], [2.8, 1.096, 26.464], [1.052, 2.388, 26.092], [1.056, 1.134, 24.508], [9.504, 3.966, 21.111], [9.808, 10.225, 24.994], [9.806, 1.098, 26.466], [1.051, 3.861, 24.706], [4.553, 7.636, 26.09], [2.786, 3.282, 16.032], [6.407, 5.164, 22.849], [6.303, 8.786, 26.517], [7.97, 6.733, 22.475], [6.299, 1.096, 26.45], [2.648, 9.084, 20.835], [8.061, 1.129, 24.508], [2.804, 4.974, 24.987], [9.849, 2.327, 22.186], [2.75, 5.064, 22.798], [6.113, 0.846, 20.611], [6.019, 4.395, 21.078], [4.523, 9.264, 21.705], [9.798, 4.972, 24.988], [8.039, 6.382, 24.508], [0.928, 6.527, 22.317], [4.61, 0.775, 22.288], [0.845, 5.109, 20.924], [6.296, 4.976, 24.991], [2.806, 3.538, 26.515], [9.84, 9.349, 18.563], [2.803, 8.788, 26.516], [5.662, 10.36, 18.089], [4.704, 2.891, 21.996], [6.386, 10.766, 22.956], [8.058, 9.107, 24.705], [7.529, 2.976, 21.3], [6.298, 6.344, 26.469], [9.751, 7.755, 22.506], [4.541, 1.127, 24.503], [1.992, 2.566, 21.578], [6.304, 10.218, 24.987], [6.296, 3.536, 26.515], [5.058, 6.436, 21.029], [4.554, 9.103, 24.697], [2.573, 7.747, 22.372], [4.548, 2.387, 26.084], [11.008, 5.795, 19.003], [4.55, 3.85, 24.689], [6.553, 7.953, 22.989], [8.052, 7.636, 26.092], [1.056, 9.107, 24.695], [1.058, 6.384, 24.503], [8.046, 3.856, 24.696], [0.946, 1.084, 22.38], [1.056, 7.64, 26.086], [2.805, 10.224, 24.989], [4.557, 6.38, 24.506], [4.15, 6.306, 19.067], [7.97, 5.399, 20.773], [0.755, 7.607, 20.391], [8.049, 2.39, 26.086], [9.808, 8.786, 26.518], [6.261, 5.768, 18.909], [9.681, 5.205, 22.835], [9.965, 4.072, 19.216], [7.28, 7.029, 14.869], [1.774, 7.916, 16.691], [2.37, 5.682, 18.467], [5.429, 2.576, 18.718], [8.859, 7.516, 15.192], [4.457, 7.106, 17.102], [3.453, 8.1, 19.398], [3.244, 1.662, 16.015], [10.235, 4.156, 15.399], [7.065, 6.44, 13.098], [0.954, 10.258, 20.829], [3.6, 0.609, 20.174], [7.781, 6.537, 19.332], [5.413, 0.961, 11.631], [9.181, 6.596, 18.354], [3.397, 7.391, 14.538], [9.909, 2.642, 16.027], [6.767, 5.891, 15.981], [8.001, 7.868, 20.504], [9.838, 10.733, 17.554], [0.592, 1.208, 18.066], [3.739, 9.715, 16.018], [8.829, 4.76, 14.704], [9.753, 10.362, 22.828], [3.402, 1.244, 17.657], [8.39, 1.03, 17.761], [8.566, 10.662, 20.596], [5.106, 0.979, 19.205], [3.998, 4.427, 20.188], [10.802, 5.184, 16.622], [3.35, 8.047, 16.099], [3.151, 3.822, 21.612]]}, "run_times": ["melt and quench of 2 cells with the learned potential PET-MAD, 64 runs (177 atoms): 2,318 to 9,558 s each on 4 vCPUs (AMD EPYC, Intel Xeon).", "r²SCAN relaxation, 124 runs (177 atoms): 171 to 2,116 s each on 16 vCPUs (AMD EPYC, Intel Xeon).", "HSE06 single point, 3 runs (177 atoms): 938 to 993 s each on 16 vCPUs (AMD EPYC)."]}